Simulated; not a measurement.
{"formula": "Sr2SiO4", "space_group": "P2_1/c", "property": "point defect", "of": {"defect": "interstitial Si"}, "method": {"name": "r²SCAN supercell at one k-point, searched from several starting structures in PBEsol, corrected for its size, and set against HSE06's band edges", "program": "VASP 6.6.1, with our DFT code for the band edges and the permittivity, and pydefect 0.10.1 for the correction", "known_error": "This sort of defect wasn't checked systematically, but donors' levels deeper than 0.1 eV were 0.4 eV from measured ones on average, and anion vacancies' 0.6 eV; formation energies were 0.5 eV off for Schottky and Frenkel pairs, nearly all in halides, and a like calculation of neutral oxygen vacancies was 0.8 eV off."}, "notes": ["Charges from +4 to −2 were calculated, in a supercell of 112 atoms whose images lie 12.1 Å apart. There, at one mean-value k-point, away from Γ, VASP relaxed 90 defect structures with PBEsol, and then, with r²SCAN, the best at each charge that the defect held. A relaxation stops, often at its first step in the second functional, once it is predicted to gain under 4 meV more in the first or 8 meV in the second, and that gain is counted. One that runs out of steps may have up to 50 meV left. The size correction (after Kumagai and Oba) uses a static permittivity of 9.8 to 14.8 by axis.", "Each charge's spin was chosen at a k-point that splits degenerate levels, and in PBEsol unless another came close there, so a higher one may be the true one. Only its likeliest places were calculated, so a lower one may have been missed. Only the nearest neighbours are listed, so longer bonds may be left out.", "The remaining notes are on the crystal's structure and ground state.", "The gap in r²SCAN is typically 20 to 30% too narrow, by our tests."], "caution": "Some of these results are doubtful; see the notes after them.", "values": {"stable_charges": null, "transition_levels": null, "formation_energy_with_fermi_level_at_valence_band_top_eV": null, "formation_energy_with_fermi_level_in_mid_gap_eV": null}, "structure": {"cell": {"a": 5.672, "b": 7.089, "c": 11.007, "beta": 117.84}, "sites": [["Sr", "4e", 0.0296, 0.0004, 0.3026], ["Sr", "4e", 0.3135, 0.1579, 0.0767], ["Si", "4e", 0.3394, 0.7212, 0.0812], ["O", "4e", 0.155, 0.6773, 0.6411], ["O", "4e", 0.2428, 0.6817, 0.4291], ["O", "4e", 0.2908, 0.0042, 0.5699], ["O", "4e", 0.3459, 0.2307, 0.8222]], "relaxed_in": "r²SCAN", "starting_structure": "a calculated one from the Materials Project"}, "ground_state": {"method": "r²SCAN", "program": "our DFT code", "energy_above_hull_meV_per_atom": 0, "magnetic_order": "none"}, "notes_on_the_results": {"notes": ["The band edges are HSE06's, by our DFT code, 6.3 eV apart. Aligned by the mean electrostatic potential, HSE06's valence-band top lies 0.79 eV below r²SCAN's, and its conduction-band bottom 0.13 eV above r²SCAN's, whose gap is 5.41 eV with the supercell's settings. Unless it is said below, a deep level stays put while those edges move, so its depth changes by that edge's shift.", "The defect's levels aren't settled, since at a charge of +4 a run didn't finish or didn't settle.", "The study goes on without counting those runs of the defect, so none of the numbers below is settled. As the Fermi level rises through the gap, the defect's charge goes from +4 to +2, then 0, then −1, then −2. (+4/+2) lies 3.11 eV above the valence-band top and 3.23 eV below the conduction-band bottom. It takes more than one electron at once (negative U), and there the charge +3 lies 1.02 eV higher. (+2/0) lies 4.12 eV above the valence-band top and 2.22 eV below the conduction-band bottom. It takes more than one electron at once (negative U), and there the charge +1 lies 0.10 eV higher. (0/−1) lies 4.86 eV above the valence-band top and 1.48 eV below the conduction-band bottom. (−1/−2) lies 5.06 eV above the valence-band top and 1.27 eV below the conduction-band bottom.", "At a charge of +2, it has 3 O at 1.66 to 1.74 Å, and one O atom has moved 1.6 Å off its site. At a charge of +4, it has 5 O at 1.68 to 1.77 Å, and 3 O atoms have moved 0.8 to 1.0 Å towards it. At a charge of 0, it has 2 O at 1.64 to 1.80 Å, and one O atom has moved 1.3 Å off its site. At a charge of −1, with one unpaired electron and 41% of the atoms' spin on one Si, it has 1 O at 1.65 Å, and one O atom has moved 1.4 Å away from it. At a charge of −2, it has 1 O at 1.70 Å, and one O atom has moved 1.5 Å away from it.", "Formation energy, not settled: 3.67 eV with the Fermi level in mid-gap (−8.88 eV at the valence-band top and 2.82 eV at the conduction-band bottom), under the conditions of growth that favour the defect most, with a chemical potential, counted from the element at 0 K, of 0.00 eV for Si, in equilibrium with elemental Si. Under the conditions that favour it least, it costs 8.97 eV more. Where the energy is below zero, the defect would form until it had moved the Fermi level.", "At a charge of 0 the defect can capture a hole from the valence-band top, which frees 4.02 eV. Its luminescence isn't settled, since its levels aren't, so these numbers are only for information. The atoms then move, by 12.5 amu^½ Å in mass-weighted distance, and give 1.46 eV to phonons, so the emission peaks at 2.56 eV. Of that relaxation, 0.38 eV is the correction for the cell's size, mostly for the ions' polarisation beyond it. The motion and its forces are only those within the cell. By the forces that set off that motion, the phonons' mean energy is 61 meV, and so the Huang–Rhys factor is 24. That makes the band 0.70 eV wide at half its height in the cold, and 0.77 eV at 300 K. The two states' parabolas cross 1.1 eV up, which is the classical barrier to capture without light. Any error in HSE06's gap passes into these energies. This capture is at the level (+1/0), 4.02 eV above the valence-band top and 2.32 eV below the conduction-band bottom. That isn't among the levels above, since the state at a charge of +1 misses being stable by 0.10 eV where it comes nearest. In that state, with one unpaired electron and 49% of the atoms' spin on one Si, it has 2 O at 1.75 to 1.78 Å.", "At a charge of +4 at least one starting structure didn't settle, or rearranged the whole cell, and is left out."]}, "run_times": {"this_property": ["Our DFT code, r²SCAN single point (28 atoms, 24 k-points): 17 s on 4 vCPUs (AMD EPYC).", "Our DFT code, HSE06 single point with band energies (28 atoms, 18 k-points, bands at 6 k-points): 2.5 min on 16 vCPUs (AMD EPYC).", "Our DFT code, r²SCAN single point with band energies (28 atoms, 48 k-points, bands at 4 k-points): 12 s on 16 vCPUs (AMD EPYC).", "Our DFT code, r²SCAN DFPT Γ-point phonons, permittivity and Born charges with their ground state (28 atoms, 24 k-points, further k-points of its own for the field's response): 69 s on 16 vCPUs (AMD EPYC).", "pydefect, finite-size charge corrections, 78 runs: 2 to 3 s each on 4 vCPUs, summing to 2.8 min.", "Its runs, timed or not, include those on the perfect crystal, and any on an element, but not those behind its hull of competing phases."]}}